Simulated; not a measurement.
{"material": "amorphous Zr₆₇Al₃₃ oxynitride with 49% N", "nominal_atomic_percent": {"Al": 13.34, "N": 29.19, "O": 30.38, "Zr": 27.08}, "how_its_cells_were_made": "The learned potential PET-MAD-S 1.6 cooled 6 melts of about 100 atoms (starting temperature 3800 to 4100 K) at 84 to 270 K/ps, with its pressure corrected to DFT's, to 45% of their starting temperature, and then to 300 K in a few ps. VASP, in r²SCAN+rVV10 without spin, then relaxed each glass's atoms and volume at 0 K. Springs kept the hot anions from pairing. So fast a quench leaves more disorder than a real glass has, and the composition may really crystallise or unmix.", "cell": "Number 5 of 6. One cell's values scatter about the glass's.", "atoms_in_the_cell": {"Al": 13, "N": 29, "O": 30, "Zr": 27}, "structure": {"method": "A learned potential's quench, last relaxed in r²SCAN+rVV10 by our DFT code.", "cubic_cell_side_angstrom": 10.756, "positions_angstrom": {"Al": [[0.74, 1.14, 9.57], [4.73, 3.53, 5.3], [2.05, 6.46, 3.38], [8.05, 1.1, 3.61], [1.72, 5.09, 5.5], [7.42, 10.02, 8.69], [7.57, 1.36, 6.36], [3.8, 5.64, 9.21], [8.44, 5.19, 9.04], [4.39, 5.46, 1.3], [10.42, 1.46, 1.82], [0.69, 5.83, 8.23], [4.38, 6.34, 4.54]], "N": [[8.01, 10.46, 10.41], [3.13, 9.42, 3.32], [0.72, 9.77, 5.46], [6.35, 8.09, 1.07], [5.86, 8.99, 8.67], [10.22, 4.8, 9.14], [2.92, 3.72, 5.36], [1.75, 2.65, 9.77], [6.69, 0.81, 7.93], [3.46, 8.79, 7.47], [7.33, 1.38, 1.88], [3.83, 6.42, 2.76], [0.41, 7.8, 10.05], [5.73, 9.73, 2.94], [9.39, 1.15, 6.03], [2.57, 6.76, 5.18], [7.47, 3.17, 6.74], [1.07, 1.69, 6.81], [0.18, 10.69, 2.84], [1.16, 4.87, 3.71], [4.21, 6.64, 10.69], [9.8, 1.57, 8.87], [9.22, 8.38, 1.49], [2.4, 1.25, 3.76], [9.48, 5.36, 1.72], [1.05, 10.16, 8.93], [5.51, 5.21, 5.42], [4.86, 2.66, 3.65], [9.08, 9.29, 8.17]], "O": [[5.82, 2.25, 10.38], [3.74, 1.2, 8.74], [7.83, 6.4, 10.17], [6.77, 0.89, 4.85], [6.16, 5.07, 1.41], [8.08, 5.91, 7.38], [0.94, 7.65, 2.71], [9.08, 8.03, 4.92], [4.21, 10.57, 5.68], [7.61, 3.67, 9.36], [7.0, 8.45, 6.42], [0.33, 0.43, 0.44], [1.14, 4.45, 7.1], [4.7, 2.43, 6.72], [1.43, 5.37, 0.66], [7.65, 3.87, 3.56], [8.36, 10.07, 3.49], [7.15, 6.91, 3.56], [0.85, 2.84, 2.03], [0.1, 7.04, 7.14], [4.06, 3.9, 8.94], [9.63, 1.98, 3.44], [5.28, 6.14, 8.32], [3.82, 3.79, 1.33], [4.94, 7.97, 5.0], [9.64, 4.37, 5.29], [2.95, 9.18, 0.52], [3.58, 1.07, 1.33], [2.32, 6.36, 8.66], [9.5, 2.61, 0.74]], "Zr": [[10.02, 9.49, 10.16], [10.01, 4.09, 3.29], [6.92, 8.67, 4.41], [0.06, 6.82, 1.04], [2.65, 2.85, 7.35], [9.04, 7.64, 6.87], [4.59, 0.5, 3.84], [2.68, 8.9, 5.42], [2.1, 10.57, 2.01], [8.0, 1.79, 10.42], [2.68, 3.19, 3.22], [5.98, 2.89, 8.31], [7.43, 9.81, 1.54], [10.06, 2.86, 7.26], [7.72, 6.45, 1.69], [0.55, 0.97, 4.7], [5.2, 7.65, 7.04], [6.05, 7.37, 9.96], [4.7, 10.65, 7.65], [10.54, 10.55, 7.25], [0.37, 3.85, 0.02], [7.57, 4.73, 5.55], [2.26, 8.49, 9.4], [6.26, 3.15, 2.27], [3.71, 2.32, 10.57], [4.34, 8.36, 1.89], [10.17, 8.93, 3.43]]}}, "density": {"method": "The volume that VASP's r²SCAN+rVV10 gave after the learned potential's quench.", "known_error": "It was 4% from the measured density (root mean square) in 45 oxide glasses and dense films.", "g_per_cm3": 4.94}, "thermal_conductivity": {"method": "Calculated by the harmonic theory of Allen and Feldman, in r²SCAN+rVV10 without spin, by our plane-wave PAW DFT code. That relaxed the cell's atoms again at its volume, to 0.003 eV/Å, and found its force constants by perturbation theory, at 500 eV and Γ. They were interpolated to 4×4×4 wavevectors, with the long-ranged forces of the Born charges. A mode's diffusivity sums its couplings to the others by the heat flux, and we gave that sum's delta function a Gaussian's standard deviation of 1.3 meV, which is four spacings of the lower half of the modes. The modes have Bose–Einstein statistics, and the structure is frozen at every temperature. Anharmonicity, the long free paths of sound waves, any electrons' heat and a film's interfaces are left out.", "known_error": "It usually reads low, and it failed its check on films. For about 55 bulk oxide glasses at room temperature, it gave a median 0.8 of the measured value, and 0.65 to 1.1 for eight in ten. About a quarter of those were measured as diffusivities, which we multiplied by our own heat capacities. For 19 oxide and nitride films the median was 0.8 too, but that range was 0.5 to 1.6, and it predicted the changes between one laboratory's films no better than assuming none. In–Zn and In–Ga–Zn oxides read 0.45 to 0.75, and no oxide of Hf or Zr could be checked. Other temperatures are nearly unchecked, and the cold values can be much lower still, as Si₃N₄'s was at 100 K.", "at_300_k_w_per_m_k": 0.976, "along_x_y_and_z_at_300_k_w_per_m_k": [0.937, 0.928, 1.06], "by_temperature_w_per_m_k": {"100 K": 0.461, "150 K": 0.653, "200 K": 0.795, "250 K": 0.9, "300 K": 0.976, "400 K": 1.07, "500 K": 1.13, "600 K": 1.16}}, "dielectric_response": {"method": "Perturbation theory in r²SCAN+rVV10 by our DFT code, on a shifted 2×2×2 mesh, with the ions' part from the harmonic modes at Γ. One soft mode can dominate that part in a cell.", "known_error": "These weren't themselves checked against measurements. In 356 oxide cells both constants were a median 2% above those of a method in VASP, whose static constant erred by about 25% against measured oxides. That one was 1.6 to 1.8 times too high for five of nine films with much La or Zr, and only 0.4 to 0.6 of the four highest measured constants, those of Nb₂O₅, SrTa₂O₆, LaLuO₃ and a bismuth borate.", "electronic_dielectric_constant": 5.67, "static_dielectric_constant": 25.6, "mean_born_charges_e": {"Al": 2.87, "N": -3.15, "O": -2.55, "Zr": 4.84}}, "notes_on_the_results": {"remarks": ["2 of the 6 melts showed Bragg peaks at first, and ended amorphous only when cooled again, faster."]}, "run_times": ["r²SCAN+rVV10 relaxation, perturbation theory with a field and Allen–Feldman sums in our DFT code (99 atoms): 486 s on 16 vCPUs (AMD EPYC)."]}